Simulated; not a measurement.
{"formula": "CsCrF4", "space_group": "P-62m", "property": "relaxed structure and formation energy", "method": {"name": "r²SCAN+U (U = 1 eV on Cr)", "program": "dft", "known_error": "On oxides and halides with a U in our tests, it missed measured formation enthalpies by 0.03 eV per atom and volumes by 1% on average. Its competing phases and elements may have used any of our builds. Put on one zero, their energies agreed within 0.13 meV per atom in nine of ten, but about one magnetic run in fifty ended in another state."}, "notes": ["The hull is built from a list of measured and predicted phases of these elements, in the same method. Most of those were relaxed by a learned potential and then loosely by DFT, which in a few left the potential's cell as it was.", "The energies of the metals with a U, and of O₂, F₂ and Cl₂, each have a shift that is fitted to measured formation enthalpies.", "In our tests on fluorides of Cr and Co, the method favoured the metal's higher valence by about 0.2 eV per metal atom, which bears on the energy above the hull.", "A label such as F1 counts that element's sites, in the structure's order.", "The formation energy is relative to bcc Cs, Cr's fitted energy and F₂'s fitted energy.", "Its gap is called direct or indirect in the zone of the magnetic cell, which is twice as large as the crystal's primitive cell and folds its bands.", "In our tests on five chlorides and bromides, the gap in r²SCAN with a U was up to 1.5 eV too narrow. We have tested no fluoride, whose gap may be several eV too narrow.", "r²SCAN+U can choose the wrong magnetic order, or give one to a crystal that really has none."], "caution": "Some of these results are doubtful; see the notes after them.", "values": {"formation_energy_eV_per_atom": -3.119, "energy_above_hull_meV_per_atom": 0, "band_gap_eV": 3.29, "gap_is_direct": true, "least_direct_gap_eV": 3.29, "density_g_per_cm3": 4.19, "volume_Å3_per_atom": 17.24, "magnetic_order": "antiferromagnetic", "kind_of_order_is_decided_in_this_method": true, "net_moment_μB_per_formula_unit": 0.0, "dimensions_of_bonding": 3, "is_polar": false, "nearest_neighbours_Å": {"Cr–F": 1.86, "Cs–F": 3.13}, "neighbours": {"Cs": "13 F at 3.13 to 3.56 Å", "Cr": "6 F (2 at 1.86, 2 at 1.94 and 2 at 1.95 Å) [CrF₆ octahedron]", "F1": "2 Cr at 1.94 Å (178° apart) and 3 Cs (1 at 3.38 and 2 at 3.56 Å)", "F2": "2 Cr at 1.95 Å (149° apart) and 2 Cs at 3.16 Å", "F3": "1 Cr at 1.86 Å and 4 Cs (2 at 3.13 and 2 at 3.26 Å)"}, "shortest_distances_of_other_pairs_Å": {"Cr–Cr": 3.75, "Cs–Cr": 3.86, "Cs–Cs": 3.88}, "lowest_mixture_of_other_formulas": [{"formula": "Cs2CrF5", "space_group": "P4/mmm", "share_of_atoms": 0.667, "formation_energy_eV_per_atom": -3.122, "structure_is_by_analogy": true}, {"formula": "CrF3", "space_group": "R-3c", "share_of_atoms": 0.333, "formation_energy_eV_per_atom": -3.044, "structure_is_from": "the Materials Project"}], "energy_above_that_mixture_meV_per_atom": -23}, "measured": ["Measured at 293 K: a = 9.650 Å and c = 3.857 Å (Babel and Knoke, Zeitschrift für anorganische und allgemeine Chemie 442, 151, 1978; COD 1546498). The relaxed volume is 0.2% smaller. In the measured cell, the relaxed fractional coordinates put every atom within 0.03 Å of its measured place.", "The measured magnetic order is antiferromagnetic, in a 120° structure with k = (1/2, 0, 1/2), at 0.8 K, by elastic neutron scattering, on a polycrystal (Kikuchi et al., arXiv:2212.14280, 2022).", "The measured Néel temperature is 3.5 K, by neutron diffraction (quoted by Kikuchi et al., arXiv:2212.14280, 2022).", "The measured direction of the moments is in the basal plane, in a nearly 120° pattern, by neutron diffraction, on a powder (quoted by Hayashida et al., arXiv:2011.06263, 2020).", "The measured Weiss temperature is −145 K, from the magnetic susceptibility (quoted by Hayashida et al., arXiv:2011.06263, 2020).", "A real order can be non-collinear, or repeat over a longer distance than any of the few arrangements that are calculated.", "Measured: volume 17.28 Å³/atom (293 K, diffraction)."], "structure": {"cell": {"a": 9.609, "c": 3.881}, "sites": [["Cs", "3f", 0.4272, 0, 0], ["Cr", "3g", 0.7746, 0, 0.5], ["F", "3f", 0.7785, 0, 0], ["F", "3g", 0.1676, 0, 0.5], ["F", "6k", 0.1613, 0.7219, 0.5]], "relaxed_in": "r²SCAN+U (U = 1 eV on Cr)", "before_relaxation": {"source": "a measured one from the Crystallography Open Database", "space_group": "P-62m", "cell": {"a": 9.65, "c": 3.857}, "sites": [["Cs", "3f", 0.4276, 0, 0], ["Cr", "3g", 0.7762, 0, 0.5], ["F", "3f", 0.7799, 0, 0], ["F", "3g", 0.1651, 0, 0.5], ["F", "6k", 0.1597, 0.7232, 0.5]]}}, "notes_on_the_results": {"notes": ["A learned potential took the relaxation's first steps, and DFT finished it. Its relaxation looked for no distortion of lower symmetry, except any that an order of spins or orbitals brings. A separate calculation of its harmonic phonons, in the same method, gave an imaginary mode. That may mean that the crystal would distort at 0 K, but in a metal or a magnet it can also be only an error of that calculation. These values are for the structure as given.", "Through its 6 F, Cr shares corners with 4 Cr (Cr–F–Cr 149 to 178°). That count leaves out Cs.", "Another structure of this formula, one built by analogy with a form of CsVF₄, in space group Pmmn, lies 6 meV per atom above the crystal.", "The relaxed crystal is itself among the listed phases, one from the Materials Project, and the Materials Project or the COD lists a sample in its space group.", "In its magnetic order, a distortion shifts atoms by up to 0.01 Å, which is averaged out in the structure that is given.", "Occupations of the d shells' natural orbitals, out of 1 for each spin, with U = 1 eV on Cr: Cr, majority 0.97 × 3, 0.25, 0.22 and minority 0.21, 0.18, 0.10, 0.09 × 2."]}, "run_times": {"relaxation_and_ground_state": ["r²SCAN+U single point, 6 runs (spin-polarised): from 23 s (18 atoms, 54 k-points, light settings) to 48 s (18 atoms, 160 k-points) on 4 vCPUs (AMD EPYC), summing to 3.5 min.", "r²SCAN+U single point, 6 runs (36 atoms, spin-polarised): from 16 s (3×3×3 k-mesh, light settings) to 41 s (80 k-points) on 16 vCPUs (AMD EPYC), summing to 3.0 min.", "r²SCAN+U relaxation, 2 runs (spin-polarised): 23 s (18 atoms, 54 k-points, 6 steps) and 67 s (36 atoms, 80 k-points, 5 steps) on 16 vCPUs (AMD EPYC).", "r²SCAN+U single point (18 atoms, 54 k-points, light settings): 25 s on 4 vCPUs (AMD EPYC).", "r²SCAN+U single point with band energies, 2 runs (36 atoms, 80 k-points, spin-polarised): 70 s (bands at 29 k-points) and 84 s (bands at 36 k-points) on 16 vCPUs (AMD EPYC).", "Together these used 2.2 vCPU-hours."]}}